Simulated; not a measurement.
{"formula": "Si2Se3S", "space_group": "Cm", "property": "quasiparticle band gap", "method": {"name": "G₀W₀ from r²SCAN, without phonons or spin–orbit coupling, but for the values that name the coupling", "program": "dft", "known_error": "In our tests on 44 semiconductors without heavy atoms, none an oxide, G₀W₀ from r²SCAN missed the measured band gap by 0.15 eV on average, and was more often too wide."}, "notes": ["For the gap with spin–orbit coupling, each band edge is moved as the coupling moves it in r²SCAN.", "Excitons absorb light below this gap: by some tens of meV in a covalent semiconductor, by up to several tenths of an eV in an oxide, and by 1 to 4 eV where molecular ions or separate groups, such as NO₂⁻ or VO₄³⁻, hold them.", "The DFT code gives the quasiparticle levels, and our own scripts extrapolate them in plane waves and k-points and interpolate them onto a denser mesh of k-points.", "Coordinates of k are in the reciprocal axes of the conventional cell."], "caution": "Some of these results are doubtful; see the notes after them.", "structure": {"cell": {"a": 11.293, "b": 5.759, "c": 5.856, "beta": 121.02}, "sites": [["Si", "4b", 0, 0.2467, 0], ["Se", "2a", 0.1249, 0, 0.3472], ["Se", "2a", 0.3727, 0, 0.0863], ["Se", "2a", 0.6225, 0, 0.9012], ["S", "2a", 0.8865, 0, 0.6876]], "relaxed_in": "r²SCAN+rVV10", "starting_structure": "a calculated one from the Open Quantum Materials Database"}, "values": {"band_gap_eV": 3.81, "gap_type": "indirect", "valence_top_at": "near k = (0.66, 0, −0.59)", "conduction_bottom_at": "zone-boundary point k = (1, 0, 0)", "least_direct_gap_eV": 4.07, "least_direct_gap_at": "zone-boundary point k = (1, 0, 0)", "numerical_error_eV": 0.06, "quasiparticle_weight_at_valence_top": 0.78, "quasiparticle_weight_at_conduction_bottom": 0.8, "gap_between_the_same_states_in_r²SCAN_eV": 2.29, "gap_between_the_same_states_with_bare_exchange_eV": 8.8, "band_gap_with_spin_orbit_eV": 3.81, "least_direct_gap_with_spin_orbit_eV": 4.07}, "ground_state": {"method": "r²SCAN+rVV10", "program": "dft", "energy_above_hull_meV_per_atom": 17, "band_gap_eV": 2.26, "magnetic_order": "none"}, "notes_on_the_results": {"notes": ["Those differ slightly, which adds to the error of any difference between the runs, and can by itself fail a check.", "G₀W₀ starts from r²SCAN without rVV10, whose gap on this structure is 2.29 eV.", "On 48 k-points, with the screening and the empty bands cut off at 100 eV, G₀W₀'s gap is an unconverged 3.63 eV. Extrapolating the mesh, from 16 and 48 points, changes that by +0.02 eV. Extrapolating the basis, by runs with harder PAW files and cutoffs of up to 260 eV on a coarser mesh, and by a remainder that is fitted to higher cutoffs in small cells, changes it by +0.16 eV. An edge lies between the mesh's points, where the correction is interpolated. The numerical error is about ±0.06 eV, mostly from the basis.", "Spin–orbit coupling changes r²SCAN's gap by under 0.02 eV."]}, "run_times": {"this_property": ["G₀W₀@r²SCAN quasiparticle energies with their ground state, 2 runs (6 atoms, 402 bands, 100 eV screening cutoff): 7 s (4 k-points) and 18 s (16 k-points) on 4 vCPUs (AMD EPYC).", "G₀W₀@r²SCAN quasiparticle energies with their ground state (6 atoms, 48 k-points, 402 bands, 100 eV screening cutoff): 19 s on 16 vCPUs (AMD EPYC).", "G₀W₀@r²SCAN quasiparticle energies with their ground state, 3 runs (6 atoms, 4 k-points): from 39 s (430 bands, 105 eV screening cutoff) to 6.2 min (1,585 bands, 260 eV screening cutoff) on 4 vCPUs (AMD EPYC), summing to 8.4 min.", "r²SCAN+rVV10 single point with band energies, 2 runs (6 atoms, 60 k-points): 8 s (bands at 3 k-points) and 9 s (bands at 17 k-points) on 4 vCPUs (AMD EPYC).", "r²SCAN single point, 2 runs (6 atoms): 9 s (60 k-points) and 13 s (245 k-points) on 4 vCPUs (AMD EPYC).", "r²SCAN single point with band energies, 2 runs (6 atoms, 60 k-points): 8 s (bands at 15 k-points) and 16 s (bands at 118 k-points) on 4 vCPUs (AMD EPYC).", "r²SCAN+SOC single point with band energies (6 atoms, 60 k-points, with a search for the band edges over many further k-points): 12 s on 16 vCPUs (AMD EPYC).", "r²SCAN single point with band energies (6 atoms, 60 k-points, bands at 2 k-points): 7 s on 4 vCPUs (AMD EPYC).", "Together these used 48 vCPU-minutes."]}}